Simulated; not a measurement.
{"material": "amorphous Al₀.₈Y₀.₂O₁.₅ on Ge", "family": "amorphous insulators on silicon, germanium and other cubic channels", "design": {"channel": "Ge", "host": "Al", "guest": "Y", "share": 0.2, "nitrogen": 0}, "what": "one periodic stack of amorphous Al₀.₈Y₀.₂O₁.₅ and Ge(001), with two interfaces", "formula": "Al48Y12Ge88O106", "method": "A stack is periodic, with two abrupt interfaces on Ge(001), and has no native oxide, interlayer, hydrogen or fixed charge. The insulator has just enough extra anions to take the electrons of the faces' cut bonds. The insulator was melted and quenched between the faces by the learned potential PET-MAD, with every mass set to 25 u, under restraints that keep the channel whole, its back bonds free of anions, the anions apart and the film unpolarised. Then r²SCAN relaxed it for up to about eight steps at one k-point, with the channel's inner planes held, and lined up the two sides by the potentials at their atoms. The insulator's edges are medians over 6 cells of the glass alone, which PET-MAD quenched and r²SCAN relaxed. They are from PBE0 with 1/ε∞ of exact exchange, in one snapshot of PET-MAD's zero-point and 300 K vibrations. The channel's edges are HSE06's at r²SCAN's lattice, with the valence edge raised as spin–orbit coupling raises r²SCAN's. The code is our DFT code, but for the channel's lattice and spin–orbit shift and the glass's ε∞, which are VASP's.", "check_against_measurements": {"summary": "This method failed its check, against internal photoemission from one group on 12 channels and photoemission from seven groups on silicon. Between channels, a change in the insulator's conduction edge over the channel's valence edge was 0.68 eV off (root mean square), where 0.5 was allowed and predicting no change gives 0.70. A change of insulator was 0.69 eV off for electrons, against 0.64, and 0.87 for holes, against 0.92. Without silica, both were about twice as far off as predicting no change. Against internal photoemission, the conduction edges of insulators other than silica lay 0.5 eV too low on silicon, on average, and 0.5 eV too high on germanium. Barriers for holes were 0.7 eV too high on average, and Al₂O₃'s and HfO₂'s on silicon 0.9 to 2.3 eV too high. Nine of the alloy channels weren't compared, SiGe among them. The channel's gap, which the barrier for electrons subtracts, is unchecked, as are the density, the permittivity and the bonds.", "properties": {}}, "caveats": ["The potential feels no long-range field, and it sets where the ions near the interface end up, and so the interface's dipole. Melting eight pairs again in r²SCAN moved their mean barriers by up to 0.7 eV, and the standard errors leave that out.", "A stack has a gap if r²SCAN gives it over 0.3 eV at its one k-point. The others are averaged in, and the mean is unsound if they are the majority.", "By our own rule, a cell is partly crystallised if its cations' strongest Bragg peak is over half a perfect crystal's. Glassy ones have 0.15 to 0.4 of it, and some lie between.", "The hybrid's gaps of these glasses can miss those of real films by about 2 eV either way. Silica's is 9.9 eV against a measured 8.9 (Afanas'ev and Stesmans, 2000)."], "against_photoemission": "This very pair wasn't compared. In the check's Al₂O₃ on Ge, the insulator's conduction edge over the channel's valence edge is 0.58 eV above one group's measured value, and the barrier for holes is 0.48 eV above what follows from that group's gap of the insulator. This design may miss by another amount.", "this_stack": {"electron_barrier_ev": 3.185, "hole_barrier_ev": 3.088, "r2scan_gap_at_one_k_point_ev": 0.721}, "mean_of_all_stacks": {"electron_barrier_ev": 3.203, "hole_barrier_ev": 3.071, "percent_with_a_gap": 60.0}, "partly_crystallised": false, "strongest_bragg_peak_of_the_cations": 0.17, "mean_atom_of_the_channel_faces": {"bonds_to_insulator_anions": 1.938, "bonds_to_insulator_cations": 0.0, "bonds_along_the_face": 0.0, "share_with_under_four_bonds": 0.062}, "largest_force_left_ev_angstrom": 0.116, "quench_ps": 13.8, "structure_from_learned_potential": {"lattice_angstrom": [[11.361, 0.0, 0.0], [0.0, 11.361, 0.0], [0.0, 0.0, 33.084]], "sites_fractional": [["Ge", 0.0141, 0.01, 0.4336], ["Ge", 0.2565, 0.2754, 0.4193], ["Ge", 0.0056, 0.505, 0.4209], ["Ge", 0.2862, 0.7893, 0.4356], ["Ge", 0.473, 0.0267, 0.4391], ["Ge", 0.8113, 0.2858, 0.4329], ["Ge", 0.4978, 0.4981, 0.4224], ["Ge", 0.746, 0.7517, 0.4298], ["Ge", 0.1234, 0.3848, 0.3776], ["Ge", 0.3756, 0.1302, 0.3844], ["Ge", 0.129, 0.8752, 0.3907], ["Ge", 0.381, 0.6443, 0.3866], ["Ge", 0.6439, 0.3721, 0.3895], ["Ge", 0.8863, 0.1288, 0.3879], ["Ge", 0.6216, 0.9007, 0.3945], ["Ge", 0.8757, 0.6378, 0.3846], ["Ge", 0.0012, 0.2489, 0.3414], ["Ge", 0.2493, 0.9995, 0.3447], ["Ge", 0.007, 0.7561, 0.3442], ["Ge", 0.2585, 0.5126, 0.3426], ["Ge", 0.5085, 0.2538, 0.3449], ["Ge", 0.752, 0.0073, 0.3466], ["Ge", 0.5101, 0.7649, 0.3454], ["Ge", 0.7531, 0.5032, 0.3439], ["Ge", 0.125, 0.125, 0.3005], ["Ge", 0.375, 0.375, 0.3005], ["Ge", 0.125, 0.625, 0.3005], ["Ge", 0.375, 0.875, 0.3005], ["Ge", 0.625, 0.125, 0.3005], ["Ge", 0.875, 0.375, 0.3005], ["Ge", 0.625, 0.625, 0.3005], ["Ge", 0.875, 0.875, 0.3005], ["Ge", 0.0, 0.0, 0.2575], ["Ge", 0.25, 0.25, 0.2575], ["Ge", 0.0, 0.5, 0.2575], ["Ge", 0.25, 0.75, 0.2575], ["Ge", 0.5, 0.0, 0.2575], ["Ge", 0.75, 0.25, 0.2575], ["Ge", 0.5, 0.5, 0.2575], ["Ge", 0.75, 0.75, 0.2575], ["Ge", 0.125, 0.375, 0.2146], ["Ge", 0.375, 0.125, 0.2146], ["Ge", 0.125, 0.875, 0.2146], ["Ge", 0.375, 0.625, 0.2146], ["Ge", 0.625, 0.375, 0.2146], ["Ge", 0.875, 0.125, 0.2146], ["Ge", 0.625, 0.875, 0.2146], ["Ge", 0.875, 0.625, 0.2146], ["Ge", 0.0, 0.25, 0.1717], ["Ge", 0.25, 0.0, 0.1717], ["Ge", 0.0, 0.75, 0.1717], ["Ge", 0.25, 0.5, 0.1717], ["Ge", 0.5, 0.25, 0.1717], ["Ge", 0.75, 0.0, 0.1717], ["Ge", 0.5, 0.75, 0.1717], ["Ge", 0.75, 0.5, 0.1717], ["Ge", 0.125, 0.125, 0.1288], ["Ge", 0.375, 0.375, 0.1288], ["Ge", 0.125, 0.625, 0.1288], ["Ge", 0.375, 0.875, 0.1288], ["Ge", 0.625, 0.125, 0.1288], ["Ge", 0.875, 0.375, 0.1288], ["Ge", 0.625, 0.625, 0.1288], ["Ge", 0.875, 0.875, 0.1288], ["Ge", 0.0007, 0.0013, 0.0825], ["Ge", 0.2486, 0.2465, 0.0865], ["Ge", 0.0032, 0.4978, 0.0841], ["Ge", 0.2508, 0.7435, 0.0847], ["Ge", 0.5011, 0.0024, 0.0862], ["Ge", 0.7535, 0.245, 0.0847], ["Ge", 0.5031, 0.5016, 0.0838], ["Ge", 0.7488, 0.7493, 0.0863], ["Ge", 0.1219, 0.3594, 0.0414], ["Ge", 0.3739, 0.1244, 0.0446], ["Ge", 0.1255, 0.8662, 0.0421], ["Ge", 0.3753, 0.6223, 0.0386], ["Ge", 0.6309, 0.3712, 0.0432], ["Ge", 0.8735, 0.1267, 0.0364], ["Ge", 0.6216, 0.873, 0.0445], ["Ge", 0.8724, 0.6252, 0.0438], ["Ge", 0.9803, 0.2681, 0.9894], ["Ge", 0.2713, 0.9772, 0.0039], ["Ge", 0.9766, 0.7621, 0.9994], ["Ge", 0.2752, 0.458, 0.0015], ["Ge", 0.489, 0.2603, 0.0032], ["Ge", 0.7616, 0.9711, 0.9985], ["Ge", 0.4831, 0.7751, 0.999], ["Ge", 0.7706, 0.4825, 0.0008], ["Y", 0.7159, 0.1504, 0.7466], ["O", 0.9766, 0.6027, 0.804], ["O", 0.028, 0.1802, 0.5236], ["O", 0.1371, 0.4391, 0.6679], ["Al", 0.2823, 0.3839, 0.9132], ["O", 0.2621, 0.7306, 0.486], ["O", 0.2652, 0.392, 0.7404], ["O", 0.2343, 0.0535, 0.6062], ["Al", 0.4998, 0.2056, 0.5264], ["O", 0.9156, 0.1801, 0.7659], ["O", 0.3035, 0.4485, 0.6077], ["O", 0.6536, 0.9297, 0.632], ["Y", 0.9277, 0.8752, 0.6996], ["Al", 0.7447, 0.4367, 0.7339], ["Y", 0.6685, 0.0684, 0.5781], ["Al", 0.1536, 0.1724, 0.4936], ["Al", 0.3717, 0.4836, 0.5611], ["O", 0.7381, 0.2981, 0.705], ["O", 0.3173, 0.3523, 0.8133], ["O", 0.9071, 0.3447, 0.6447], ["O", 0.7668, 0.2241, 0.9165], ["Al", 0.9229, 0.9354, 0.5303], ["O", 0.6498, 0.7298, 0.588], ["O", 0.8275, 0.059, 0.5423], ["O", 0.8542, 0.5876, 0.5792], ["O", 0.0111, 0.8717, 0.6455], ["O", 0.6472, 0.3772, 0.8641], ["O", 0.5944, 0.6195, 0.8843], ["O", 0.9088, 0.4473, 0.7231], ["Al", 0.1676, 0.5087, 0.6205], ["O", 0.008, 0.6885, 0.9532], ["O", 0.146, 0.1843, 0.7761], ["Al", 0.0067, 0.5992, 0.5753], ["Y", 0.0236, 0.5017, 0.9259], ["O", 0.7035, 0.5296, 0.9564], ["O", 0.1191, 0.6532, 0.6112], ["Y", 0.4556, 0.3951, 0.7661], ["O", 0.2358, 0.1084, 0.5319], ["O", 0.0323, 0.9242, 0.9054], ["O", 0.6077, 0.5085, 0.712], ["O", 0.6658, 0.3957, 0.6303], ["O", 0.8323, 0.8154, 0.536], ["O", 0.4945, 0.1282, 0.4783], ["O", 0.6383, 0.6401, 0.4402], ["Al", 0.6976, 0.2893, 0.8224], ["Al", 0.3503, 0.4032, 0.486], ["O", 0.371, 0.1211, 0.8272], ["Y", 0.4936, 0.4663, 0.6549], ["O", 0.2088, 0.7889, 0.9164], ["O", 0.4148, 0.2956, 0.6725], ["Y", 0.9338, 0.0922, 0.8958], ["O", 0.2064, 0.4627, 0.9532], ["O", 0.5414, 0.9559, 0.7957], ["Al", 0.5056, 0.7957, 0.7825], ["O", 0.3809, 0.6528, 0.5622], ["Al", 0.7909, 0.3517, 0.8885], ["Y", 0.7, 0.4238, 0.5661], ["Al", 0.0851, 0.529, 0.8365], ["O", 0.7102, 0.9965, 0.9465], ["O", 0.5072, 0.7596, 0.5034], ["O", 0.6867, 0.588, 0.5239], ["Al", 0.2144, 0.5115, 0.7117], ["Al", 0.668, 0.6587, 0.7202], ["O", 0.4722, 0.0887, 0.5616], ["O", 0.0898, 0.9965, 0.7237], ["O", 0.5115, 0.6879, 0.6441], ["O", 0.6744, 0.3591, 0.7763], ["O", 0.0576, 0.6511, 0.5302], ["O", 0.4051, 0.7731, 0.8342], ["O", 0.1483, 0.825, 0.8093], ["Al", 0.8719, 0.1988, 0.5246], ["O", 0.0367, 0.6363, 0.877], ["Y", 0.1934, 0.0282, 0.8203], ["O", 0.0578, 0.4531, 0.5872], ["O", 0.4833, 0.5123, 0.4767], ["O", 0.9024, 0.4105, 0.9801], ["Al", 0.6204, 0.018, 0.8447], ["Al", 0.6905, 0.0366, 0.6676], ["O", 0.5655, 0.744, 0.9563], ["Al", 0.0052, 0.7682, 0.7994], ["O", 0.8454, 0.287, 0.8407], ["O", 0.8972, 0.8117, 0.8324], ["Y", 0.2231, 0.2224, 0.6518], ["O", 0.7669, 0.0108, 0.8712], ["O", 0.4685, 0.1978, 0.7534], ["O", 0.385, 0.8863, 0.9828], ["O", 0.3929, 0.3688, 0.9815], ["O", 0.321, 0.8785, 0.5577], ["O", 0.8735, 0.8711, 0.9826], ["O", 0.2342, 0.2925, 0.4736], ["O", 0.5415, 0.1042, 0.8854], ["O", 0.7793, 0.5924, 0.7517], ["Al", 0.3192, 0.4812, 0.8423], ["O", 0.2267, 0.5895, 0.8199], ["Al", 0.2757, 0.7339, 0.808], ["Al", 0.6658, 0.6568, 0.9315], ["Al", 0.977, 0.2444, 0.812], ["O", 0.1162, 0.5669, 0.4503], ["O", 0.7319, 0.1517, 0.6335], ["Al", 0.5794, 0.6334, 0.4903], ["O", 0.3573, 0.7401, 0.763], ["O", 0.3271, 0.2435, 0.9069], ["O", 0.3082, 0.0945, 0.6912], ["O", 0.0677, 0.2371, 0.6968], ["O", 0.0636, 0.3815, 0.8077], ["O", 0.5918, 0.8801, 0.876], ["Al", 0.2483, 0.9675, 0.7166], ["Al", 0.998, 0.3739, 0.6878], ["O", 0.4168, 0.3393, 0.5291], ["O", 0.6377, 0.2423, 0.5465], ["O", 0.0979, 0.5813, 0.7321], ["O", 0.6566, 0.145, 0.8124], ["Al", 0.1103, 0.0994, 0.5691], ["O", 0.0795, 0.2157, 0.6034], ["Al", 0.3704, 0.7689, 0.5257], ["O", 0.2943, 0.8414, 0.6888], ["O", 0.0103, 0.241, 0.9387], ["Al", 0.3852, 0.7287, 0.7099], ["O", 0.3745, 0.3876, 0.431], ["O", 0.8646, 0.483, 0.8894], ["Al", 0.7243, 0.8937, 0.9034], ["O", 0.0328, 0.1311, 0.8435], ["O", 0.0479, 0.9571, 0.5627], ["Al", 0.6423, 0.1351, 0.9257], ["O", 0.7728, 0.7482, 0.9081], ["O", 0.9591, 0.9519, 0.4777], ["Y", 0.8092, 0.6594, 0.8438], ["Al", 0.7672, 0.6919, 0.5542], ["Al", 0.9762, 0.3269, 0.5966], ["O", 0.2691, 0.5015, 0.5167], ["Al", 0.5402, 0.7475, 0.8564], ["Al", 0.0616, 0.7642, 0.907], ["Al", 0.381, 0.1267, 0.8804], ["O", 0.5754, 0.0902, 0.6963], ["O", 0.5433, 0.7516, 0.7295], ["O", 0.2697, 0.0146, 0.8819], ["O", 0.1726, 0.4441, 0.8765], ["O", 0.7407, 0.7377, 0.6806], ["O", 0.624, 0.7276, 0.8118], ["O", 0.3967, 0.4693, 0.8901], ["Al", 0.444, 0.1673, 0.7008], ["O", 0.196, 0.0282, 0.9623], ["O", 0.9132, 0.4002, 0.4456], ["Al", 0.192, 0.9399, 0.9187], ["O", 0.4709, 0.5088, 0.8195], ["O", 0.7969, 0.018, 0.7052], ["O", 0.3674, 0.9154, 0.4529], ["Al", 0.6468, 0.7763, 0.6407], ["O", 0.8624, 0.3097, 0.562], ["Al", 0.9503, 0.5914, 0.7485], ["Al", 0.4348, 0.0694, 0.7838], ["Al", 0.5351, 0.4843, 0.8671], ["Y", 0.1573, 0.85, 0.6119], ["Al", 0.046, 0.1409, 0.7378], ["Al", 0.1951, 0.3287, 0.7832], ["Al", 0.1644, 0.6069, 0.4985], ["Al", 0.7584, 0.2949, 0.6529], ["O", 0.7944, 0.2253, 0.4799], ["O", 0.5187, 0.5016, 0.5844], ["O", 0.1266, 0.1151, 0.4452], ["O", 0.3466, 0.5802, 0.6953], ["O", 0.562, 0.184, 0.9662], ["O", 0.3143, 0.9888, 0.7645], ["Al", 0.5118, 0.6576, 0.5912], ["O", 0.9556, 0.7561, 0.749], ["Al", 0.3318, 0.0284, 0.5644]]}, "structure_after_r2scan": {"lattice_angstrom": [[11.361, 0.0, 0.0], [0.0, 11.361, 0.0], [0.0, 0.0, 33.084]], "sites_fractional": [["Ge", 0.0083, 0.0086, 0.431], ["Ge", 0.245, 0.2688, 0.4197], ["Ge", 0.9939, 0.4985, 0.4239], ["Ge", 0.2806, 0.7846, 0.4344], ["Ge", 0.4598, 0.0244, 0.4388], ["Ge", 0.7998, 0.2816, 0.4325], ["Ge", 0.4842, 0.488, 0.4215], ["Ge", 0.7255, 0.7418, 0.4169], ["Ge", 0.1165, 0.3851, 0.3794], ["Ge", 0.368, 0.1297, 0.384], ["Ge", 0.1244, 0.8727, 0.3906], ["Ge", 0.3783, 0.6418, 0.3868], ["Ge", 0.6364, 0.3701, 0.3902], ["Ge", 0.8823, 0.1307, 0.3874], ["Ge", 0.6131, 0.9099, 0.3937], ["Ge", 0.8772, 0.6314, 0.3829], ["Ge", 0.9997, 0.2485, 0.3409], ["Ge", 0.246, 0.9958, 0.344], ["Ge", 0.0062, 0.7544, 0.343], ["Ge", 0.2547, 0.5099, 0.3428], ["Ge", 0.5052, 0.2517, 0.3443], ["Ge", 0.7515, 0.0071, 0.3454], ["Ge", 0.5085, 0.7615, 0.3451], ["Ge", 0.7478, 0.4985, 0.3435], ["Ge", 0.125, 0.125, 0.3005], ["Ge", 0.375, 0.375, 0.3005], ["Ge", 0.125, 0.625, 0.3005], ["Ge", 0.375, 0.875, 0.3005], ["Ge", 0.625, 0.125, 0.3005], ["Ge", 0.875, 0.375, 0.3005], ["Ge", 0.625, 0.625, 0.3005], ["Ge", 0.875, 0.875, 0.3005], ["Ge", 0.0, 0.0, 0.2575], ["Ge", 0.25, 0.25, 0.2575], ["Ge", 0.0, 0.5, 0.2575], ["Ge", 0.25, 0.75, 0.2575], ["Ge", 0.5, 0.0, 0.2575], ["Ge", 0.75, 0.25, 0.2575], ["Ge", 0.5, 0.5, 0.2575], ["Ge", 0.75, 0.75, 0.2575], ["Ge", 0.125, 0.375, 0.2146], ["Ge", 0.375, 0.125, 0.2146], ["Ge", 0.125, 0.875, 0.2146], ["Ge", 0.375, 0.625, 0.2146], ["Ge", 0.625, 0.375, 0.2146], ["Ge", 0.875, 0.125, 0.2146], ["Ge", 0.625, 0.875, 0.2146], ["Ge", 0.875, 0.625, 0.2146], ["Ge", 0.0, 0.25, 0.1717], ["Ge", 0.25, 0.0, 0.1717], ["Ge", 0.0, 0.75, 0.1717], ["Ge", 0.25, 0.5, 0.1717], ["Ge", 0.5, 0.25, 0.1717], ["Ge", 0.75, 0.0, 0.1717], ["Ge", 0.5, 0.75, 0.1717], ["Ge", 0.75, 0.5, 0.1717], ["Ge", 0.125, 0.125, 0.1288], ["Ge", 0.375, 0.375, 0.1288], ["Ge", 0.125, 0.625, 0.1288], ["Ge", 0.375, 0.875, 0.1288], ["Ge", 0.625, 0.125, 0.1288], ["Ge", 0.875, 0.375, 0.1288], ["Ge", 0.625, 0.625, 0.1288], ["Ge", 0.875, 0.875, 0.1288], ["Ge", 0.9999, 0.9999, 0.0833], ["Ge", 0.2478, 0.2475, 0.0867], ["Ge", 0.0039, 0.4963, 0.0849], ["Ge", 0.2499, 0.7428, 0.0848], ["Ge", 0.4999, 0.0025, 0.087], ["Ge", 0.7525, 0.2451, 0.086], ["Ge", 0.5006, 0.5026, 0.0842], ["Ge", 0.7485, 0.749, 0.0872], ["Ge", 0.1202, 0.3593, 0.041], ["Ge", 0.3715, 0.1228, 0.045], ["Ge", 0.1224, 0.8643, 0.0423], ["Ge", 0.3705, 0.6194, 0.0378], ["Ge", 0.6276, 0.3693, 0.045], ["Ge", 0.8687, 0.1232, 0.0382], ["Ge", 0.6183, 0.8702, 0.0459], ["Ge", 0.8705, 0.6219, 0.0454], ["Ge", 0.9747, 0.2622, 0.9924], ["Ge", 0.2684, 0.9754, 0.0051], ["Ge", 0.9705, 0.7592, 0.0012], ["Ge", 0.2712, 0.4549, 0.9994], ["Ge", 0.488, 0.2585, 0.0048], ["Ge", 0.7556, 0.9691, 0.0005], ["Ge", 0.4808, 0.7732, 0.0004], ["Ge", 0.7677, 0.4788, 0.0034], ["Y", 0.7085, 0.133, 0.7457], ["O", 0.9652, 0.5906, 0.8045], ["O", 0.0162, 0.1704, 0.5222], ["O", 0.1307, 0.4174, 0.667], ["Al", 0.259, 0.3796, 0.9072], ["O", 0.2596, 0.7227, 0.4846], ["O", 0.2513, 0.36, 0.7367], ["O", 0.2178, 0.0336, 0.6045], ["Al", 0.488, 0.1972, 0.5271], ["O", 0.9032, 0.1626, 0.7661], ["O", 0.3013, 0.4464, 0.6079], ["O", 0.6447, 0.9145, 0.6309], ["Y", 0.9259, 0.8589, 0.6966], ["Al", 0.7366, 0.4188, 0.7323], ["Y", 0.6563, 0.0543, 0.5772], ["Al", 0.1441, 0.1658, 0.4934], ["Al", 0.3663, 0.4769, 0.5604], ["O", 0.7318, 0.2799, 0.7032], ["O", 0.3064, 0.3448, 0.8095], ["O", 0.9002, 0.3318, 0.6434], ["O", 0.7585, 0.2187, 0.9151], ["Al", 0.908, 0.9264, 0.5253], ["O", 0.6488, 0.7179, 0.5863], ["O", 0.8126, 0.0469, 0.5395], ["O", 0.8518, 0.5757, 0.5762], ["O", 0.0069, 0.8617, 0.6414], ["O", 0.6337, 0.3657, 0.8623], ["O", 0.5785, 0.6058, 0.8871], ["O", 0.8989, 0.4298, 0.7224], ["Al", 0.1606, 0.491, 0.6208], ["O", 0.9934, 0.6829, 0.9552], ["O", 0.1307, 0.1677, 0.777], ["Al", 0.0031, 0.5865, 0.5772], ["Y", 0.0071, 0.497, 0.9263], ["O", 0.6994, 0.5264, 0.9596], ["O", 0.1039, 0.6332, 0.6169], ["Y", 0.4449, 0.3784, 0.7589], ["O", 0.2253, 0.1004, 0.5316], ["O", 0.0244, 0.9172, 0.906], ["O", 0.6024, 0.4905, 0.7093], ["O", 0.6596, 0.3793, 0.6281], ["O", 0.8264, 0.8003, 0.5309], ["O", 0.4813, 0.1219, 0.479], ["O", 0.6414, 0.6346, 0.4401], ["Al", 0.6833, 0.2765, 0.8204], ["Al", 0.3402, 0.3971, 0.4862], ["O", 0.3602, 0.1118, 0.8281], ["Y", 0.4898, 0.4496, 0.6525], ["O", 0.1962, 0.7868, 0.9267], ["O", 0.4087, 0.2791, 0.6728], ["Y", 0.9213, 0.0836, 0.8971], ["O", 0.2007, 0.4557, 0.9517], ["O", 0.5277, 0.9423, 0.7971], ["Al", 0.5131, 0.7862, 0.7816], ["O", 0.3831, 0.6452, 0.5596], ["Al", 0.7787, 0.3442, 0.8856], ["Y", 0.6912, 0.4093, 0.5639], ["Al", 0.0717, 0.5143, 0.8368], ["O", 0.7007, 0.992, 0.949], ["O", 0.5062, 0.7567, 0.5006], ["O", 0.6784, 0.5761, 0.5227], ["Al", 0.2067, 0.4877, 0.7117], ["Al", 0.6631, 0.6396, 0.7177], ["O", 0.459, 0.0812, 0.5625], ["O", 0.0795, 0.9796, 0.7236], ["O", 0.5125, 0.6651, 0.6421], ["O", 0.6624, 0.3403, 0.7734], ["O", 0.0749, 0.6669, 0.5397], ["O", 0.3732, 0.7417, 0.8505], ["O", 0.1376, 0.8125, 0.8107], ["Al", 0.8598, 0.1875, 0.5232], ["O", 0.0265, 0.6354, 0.8782], ["Y", 0.1796, 0.0168, 0.8221], ["O", 0.0546, 0.4387, 0.5848], ["O", 0.4767, 0.5081, 0.4757], ["O", 0.8973, 0.404, 0.9829], ["Al", 0.6061, 0.0094, 0.8464], ["Al", 0.6847, 0.0204, 0.6665], ["O", 0.5653, 0.7424, 0.958], ["Al", 0.9966, 0.7548, 0.7972], ["O", 0.8319, 0.2798, 0.8383], ["O", 0.8824, 0.8052, 0.8266], ["Y", 0.209, 0.1984, 0.6533], ["O", 0.7505, 0.0015, 0.8739], ["O", 0.458, 0.1801, 0.7524], ["O", 0.3872, 0.8893, 0.9854], ["O", 0.3959, 0.3708, 0.9845], ["O", 0.3127, 0.8687, 0.5546], ["O", 0.8679, 0.8694, 0.9855], ["O", 0.2248, 0.2868, 0.4742], ["O", 0.5289, 0.0988, 0.8871], ["O", 0.7699, 0.5756, 0.7511], ["Al", 0.3248, 0.4784, 0.833], ["O", 0.2123, 0.5754, 0.8197], ["Al", 0.2664, 0.7237, 0.8141], ["Al", 0.6571, 0.6471, 0.9321], ["Al", 0.9649, 0.2321, 0.8113], ["O", 0.088, 0.5649, 0.4579], ["O", 0.7248, 0.1354, 0.6321], ["Al", 0.5748, 0.6273, 0.4888], ["O", 0.3639, 0.7301, 0.7723], ["O", 0.3123, 0.2402, 0.9065], ["O", 0.3009, 0.0729, 0.691], ["O", 0.0537, 0.218, 0.6966], ["O", 0.0522, 0.3677, 0.8061], ["O", 0.5729, 0.8735, 0.8784], ["Al", 0.239, 0.9495, 0.7186], ["Al", 0.9888, 0.3568, 0.6872], ["O", 0.4083, 0.3331, 0.5289], ["O", 0.6271, 0.2297, 0.5465], ["O", 0.0897, 0.5522, 0.7332], ["O", 0.6442, 0.1307, 0.8125], ["Al", 0.0982, 0.0876, 0.5677], ["O", 0.0704, 0.2023, 0.6027], ["Al", 0.3703, 0.762, 0.5235], ["O", 0.2905, 0.8183, 0.6979], ["O", 0.9977, 0.2218, 0.9429], ["Al", 0.377, 0.708, 0.7185], ["O", 0.363, 0.3823, 0.4316], ["O", 0.8493, 0.4769, 0.8892], ["Al", 0.7047, 0.8861, 0.9062], ["O", 0.0194, 0.1234, 0.8451], ["O", 0.0325, 0.9486, 0.5572], ["Al", 0.6344, 0.131, 0.9258], ["O", 0.7595, 0.7422, 0.908], ["O", 0.9443, 0.9451, 0.473], ["Y", 0.799, 0.6565, 0.844], ["Al", 0.7629, 0.6793, 0.5516], ["Al", 0.9688, 0.3145, 0.5952], ["O", 0.2609, 0.4965, 0.5171], ["Al", 0.5189, 0.7382, 0.8612], ["Al", 0.0549, 0.7579, 0.9101], ["Al", 0.3683, 0.1216, 0.8811], ["O", 0.5695, 0.0723, 0.6957], ["O", 0.5402, 0.7316, 0.7308], ["O", 0.259, 0.0073, 0.8836], ["O", 0.131, 0.4271, 0.8791], ["O", 0.735, 0.722, 0.6792], ["O", 0.6076, 0.719, 0.817], ["O", 0.3768, 0.4616, 0.8834], ["Al", 0.4366, 0.1475, 0.6997], ["O", 0.1914, 0.0281, 0.9642], ["O", 0.8963, 0.3986, 0.4477], ["Al", 0.1818, 0.9368, 0.9214], ["O", 0.4721, 0.4941, 0.8142], ["O", 0.7918, 0.9999, 0.7038], ["O", 0.3587, 0.9108, 0.4527], ["Al", 0.6419, 0.7609, 0.6393], ["O", 0.8536, 0.2966, 0.5612], ["Al", 0.9419, 0.5729, 0.7483], ["Al", 0.4211, 0.0572, 0.7846], ["Al", 0.5239, 0.475, 0.8647], ["Y", 0.132, 0.8273, 0.5994], ["Al", 0.0329, 0.1228, 0.7379], ["Al", 0.1818, 0.3124, 0.7814], ["Al", 0.1589, 0.6081, 0.5017], ["Al", 0.7519, 0.2788, 0.6511], ["O", 0.7813, 0.2177, 0.479], ["O", 0.5139, 0.488, 0.5825], ["O", 0.1219, 0.1112, 0.4445], ["O", 0.346, 0.5573, 0.7043], ["O", 0.5613, 0.185, 0.9673], ["O", 0.2984, 0.9786, 0.767], ["Al", 0.5121, 0.643, 0.5893], ["O", 0.9544, 0.7366, 0.7461], ["Al", 0.3198, 0.0175, 0.5638]]}, "definitions": "The barrier for holes is the channel's valence edge less the insulator's, and that for electrons is the insulator's conduction edge less the channel's. By our own rule, the glass's valence edge passes over one filled level for every 20 anions, which in oxides usually puts it 0.2 to 0.7 eV under the highest, and with nitrogen can put it further. Its conduction edge passes over up to as many empty levels that are spread over fewer than ten atoms.", "run_times": ["r²SCAN and HSE06 on the channel's crystal in our DFT code (8 atoms): 44 s on 16 vCPUs (Intel Xeon).", "melt, quench and vibrations of the glass with PET-MAD, 6 runs (115 atoms): 1,023 to 2,769 s each on 4 vCPUs (AMD EPYC, Intel Xeon).", "r²SCAN relaxation of the glass in our DFT code, 6 runs (115 atoms): 111 to 410 s each on 16 vCPUs (AMD EPYC, Intel Xeon).", "levels of the glass in our DFT code, once with HSE06 and twice with dielectric-dependent PBE0, 6 runs (115 atoms): 162 to 197 s each on 16 vCPUs (AMD EPYC).", "melt and quench of the insulator on the channel with PET-MAD, 10 runs (254 atoms): 640 to 1,597 s each on 16 vCPUs (AMD EPYC, Intel Xeon).", "r²SCAN relaxation of the stack in our DFT code, 10 runs (254 atoms): 214 to 675 s each on 16 vCPUs (AMD EPYC)."]}